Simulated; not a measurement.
{"formula": "KInAs", "space_group": "C2/m", "property": "electric field gradients and quadrupole couplings", "method": {"name": "r²SCAN+rVV10", "program": "dft", "known_error": "In our tests on 74 crystals, 83 quadrupole couplings of various elements lay typically 10% from the measured ones, and within 25% four times in five, though small ones can be far off."}, "notes": ["The gradients are for atoms at rest. Vzz is the tensor's principal value of largest size. A coupling is the size of eQVzz/h, for the isotope's tabulated quadrupole moment Q (Stone, IAEA, INDC(NDS)-0833, 2021).", "Spin–orbit coupling is left out, which can move the gradients at and beside In. In our tests it moved some heavy elements' by next to nothing, and Bi's in Bi₂Se₃ by over half."], "caution": "Some of these results are doubtful; see the notes after them.", "structure": {"cell": {"a": 11.109, "b": 4.319, "c": 7.769, "beta": 100.84}, "sites": [["K", "4i", 0.1195, 0, 0.3295], ["In", "4i", 0.3794, 0, 0.0493], ["As", "4i", 0.181, 0, 0.7727]], "relaxed_in": "r²SCAN+rVV10", "starting_structure": "a calculated one from the Alexandria database"}, "values": {"sites": {"K": {"Vzz_1e21_V_per_m2": 1.12, "asymmetry": 0.9, "isotope": "39K", "quadrupole_coupling_size_MHz": 1.64, "highest_NQR_line_MHz": 0.923}, "In": {"Vzz_1e21_V_per_m2": -6.29, "asymmetry": 0.73, "isotope": "115In", "quadrupole_coupling_size_MHz": 117, "highest_NQR_line_MHz": 18.7}, "As": {"Vzz_1e21_V_per_m2": 4.6, "asymmetry": 0.73, "Vzz_axis": "along b", "isotope": "75As", "quadrupole_coupling_size_MHz": 34.6, "highest_NQR_line_MHz": 18.8}}}, "ground_state": {"method": "r²SCAN+rVV10", "program": "dft", "energy_above_hull_meV_per_atom": 0, "magnetic_order": "none"}, "notes_on_the_results": {"notes": ["By Löwdin's projections, As's p orbital along the axis of Vzz holds 1.26 electrons, and the two across it 1.40 each on average. These counts move charge from anions to cations, so they compare only between sites with like neighbours, and to about 0.03 electron. In our tests an imbalance of under 0.2 electron followed the gradient poorly.", "Where the asymmetry is near 1, Vzz's sign and axis say little.", "The remaining notes are on the crystal's structure and ground state.", "At its size, the gap in r²SCAN+rVV10 is typically 20 to 40% too narrow, by our tests, and can be under half the real one."]}, "run_times": {"this_property": ["r²SCAN+rVV10 single point with electric field gradients (6 atoms, 200 k-points): 16 s on 4 vCPUs (Intel Xeon).", "r²SCAN+rVV10 single point (6 atoms, 200 k-points): 26 s on 4 vCPUs (Intel Xeon).", "Together these used 2.8 vCPU-minutes."]}}